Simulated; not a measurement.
{"formula": "BaSrSeS", "space_group": "R3m", "property": "surface energy and band edges", "of": {"face": "(1 0 -1 4)", "terminations": ["BaSrSeS, with BaSrSeS at 3.16 Å beneath it as cut", "BaSrSeS, with BaSrSeS at 3.16 Å beneath it as cut"]}, "method": {"name": "r²SCAN+rVV10 on a slab, with HSE06 for the band edges that are marked so", "program": "dft", "known_error": "In our tests on ten faces, ionisation energies were on average 0.4 eV off in HSE06 and 0.8 in r²SCAN, and up to 1.1 and 1.7 too low (MgO), and seven faces' affinities 0.3 and 0.4 eV off on average, and up to 0.9 and 1.2; the surface energy is untested."}, "notes": ["The cut breaks 2.5 Ba–S (3.18 Å), 2.5 Ba–Se (3.26 Å), 2.5 Sr–S (3.07 Å) and 2.5 Sr–Se (3.13 Å) bonds per nm², for the two new faces together.", "The slab's two sides end in the same planes, but their atoms may lie differently, so its energy and stress are their means, and any pair of numbers has one for each.", "The slab is bare and stoichiometric. A learned potential (PET-OMat) chose its cut and starting positions, from which r²SCAN+rVV10 relaxed it, with its middle held. A reconstruction may have been missed.", "The remaining notes are on the crystal's structure and ground state.", "The gap in r²SCAN+rVV10 is typically 20 to 30% too narrow, by our tests."], "structure": {"cell": {"a": 4.46, "c": 21.925}, "sites": [["Ba", "3a", 0, 0, 0], ["Sr", "3a", 0, 0, 0.4946], ["Se", "3a", 0, 0, 0.2424], ["S", "3a", 0, 0, 0.7516]], "relaxed_in": "r²SCAN+rVV10", "starting_structure": "a calculated one from the Alexandria database", "slab": {"atoms": 28, "thickness_A": 22.1, "surface_cell": {"a": 4.46, "b": 8.94, "gamma": 90.0}}}, "values": {"mean_surface_energy_J_per_m2": 0.48, "ionisation_energy_eV": [4.65, 4.68], "electron_affinity_eV": [2.2, 2.23], "ionisation_energy_hse06_eV": [4.94, 4.97], "electron_affinity_hse06_eV": [1.96, 1.99], "mean_tensile_surface_stress_averaged_over_directions_N_per_m": 0.8, "outer_atoms_move_out_from_slab_middle_A": [{"S": -0.07, "Ba": 0.01, "Sr": -0.12, "Se": 0.05}, {"S": -0.05, "Ba": 0.03, "Sr": -0.13, "Se": 0.03}]}, "ground_state": {"method": "r²SCAN+rVV10", "program": "dft", "energy_above_hull_meV_per_atom": 29, "magnetic_order": "none"}, "run_times": {"this_property": ["The learned potential PET-OMat, first guess at the structure, which DFT may not use (4 atoms): 9 s on 4 vCPUs (Intel Xeon).", "The learned potential PET-OMat, screening and relaxations of candidate slabs, 3 runs (at most 128 atoms): from 26 s (1 face) to 99 s (13 faces) on 16 vCPUs, summing to 2.6 min.", "r²SCAN+rVV10 single point, 15 runs (cell with vacuum): from 12 s (28 atoms, 15 k-points) to 68 s (48 atoms, 9 k-points) on 16 vCPUs, summing to 9.2 min.", "r²SCAN+rVV10 single point, 4 runs: from 12 s (4 atoms, 108 k-points) to 31 s (20 atoms, 6 k-points, cell with vacuum) on 4 vCPUs (Intel Xeon), summing to 75 s.", "r²SCAN+rVV10 relaxation in a fixed cell, 8 runs (cell with vacuum): from 25 s to 86 s (both of those: 48 atoms, 6 k-points, 5 steps) on 16 vCPUs, summing to 6.8 min.", "r²SCAN+rVV10 single point with band energies, 4 runs (cell with vacuum): from 88 s (28 atoms, 15 k-points, bands at 26 k-points) to 3.3 min (48 atoms, 9 k-points, bands at 20 k-points) on 16 vCPUs (Intel Xeon), summing to 9.3 min.", "r²SCAN+rVV10 single point with band energies, 2 runs (4 atoms, bands at 1 k-point): 7 s (64 k-points) and 8 s (108 k-points) on 4 vCPUs (Intel Xeon).", "HSE06 single point, 5 runs: from 13 s (4 atoms, 108 k-points) to 2.4 min (32 atoms, 4 k-points, cell with vacuum) on 16 vCPUs (Intel Xeon), summing to 7.9 min.", "Together these used 9.6 vCPU-hours.", "These runs were for 4 cuts of its faces together."]}}